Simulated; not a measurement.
{"material": "amorphous Sc₀.₆Sn₀.₄O₁.₇ on GaAs", "family": "amorphous insulators on silicon, germanium and other cubic channels", "design": {"channel": "GaAs", "host": "Sc", "guest": "Sn", "share": 0.4, "nitrogen": 0}, "what": "one periodic stack of amorphous Sc₀.₆Sn₀.₄O₁.₇ and GaAs(001), with two interfaces", "formula": "Ga48Sc30Sn20As40O97", "method": "A stack is periodic, with two abrupt interfaces on GaAs(001), and has no native oxide, interlayer, hydrogen or fixed charge. Both of the channel's faces end in Ga. The insulator has just enough extra anions to take the electrons of the faces' cut bonds. The insulator was melted and quenched between the faces by the learned potential PET-MAD, with every mass set to 25 u, under restraints that keep the channel whole, its back bonds free of anions, the anions apart and the film unpolarised. Then r²SCAN relaxed it for up to about eight steps at one k-point, with the channel's inner planes held, and lined up the two sides by the potentials at their atoms. The insulator's edges are medians over 6 cells of the glass alone, which PET-MAD quenched and r²SCAN relaxed. They are from PBE0 with 1/ε∞ of exact exchange, in one snapshot of PET-MAD's zero-point and 300 K vibrations. The channel's edges are HSE06's at r²SCAN's lattice, with the valence edge raised as spin–orbit coupling raises r²SCAN's. The code is our DFT code, but for the channel's lattice and spin–orbit shift and the glass's ε∞, which are VASP's.", "check_against_measurements": {"summary": "This method failed its check, against internal photoemission from one group on 12 channels and photoemission from seven groups on silicon. Between channels, a change in the insulator's conduction edge over the channel's valence edge was 0.68 eV off (root mean square), where 0.5 was allowed and predicting no change gives 0.70. A change of insulator was 0.69 eV off for electrons, against 0.64, and 0.87 for holes, against 0.92. Without silica, both were about twice as far off as predicting no change. Against internal photoemission, the conduction edges of insulators other than silica lay 0.5 eV too low on silicon, on average, and 0.5 eV too high on germanium. Barriers for holes were 0.7 eV too high on average, and Al₂O₃'s and HfO₂'s on silicon 0.9 to 2.3 eV too high. Nine of the alloy channels weren't compared, SiGe among them. The channel's gap, which the barrier for electrons subtracts, is unchecked, as are the density, the permittivity and the bonds.", "properties": {}}, "caveats": ["The potential feels no long-range field, and it sets where the ions near the interface end up, and so the interface's dipole. Melting eight pairs again in r²SCAN moved their mean barriers by up to 0.7 eV, and the standard errors leave that out.", "A stack has a gap if r²SCAN gives it over 0.3 eV at its one k-point. The others are averaged in, and the mean is unsound if they are the majority.", "By our own rule, a cell is partly crystallised if its cations' strongest Bragg peak is over half a perfect crystal's. Glassy ones have 0.15 to 0.4 of it, and some lie between.", "The hybrid's gaps of these glasses can miss those of real films by about 2 eV either way. Silica's is 9.9 eV against a measured 8.9 (Afanas'ev and Stesmans, 2000)."], "this_stack": {"electron_barrier_ev": 0.111, "hole_barrier_ev": 3.303, "r2scan_gap_at_one_k_point_ev": 0.608}, "mean_of_all_stacks": {"electron_barrier_ev": null, "hole_barrier_ev": null, "percent_with_a_gap": 30.0}, "partly_crystallised": false, "strongest_bragg_peak_of_the_cations": 0.275, "mean_atom_of_the_channel_faces": {"bonds_to_insulator_anions": 2.125, "bonds_to_insulator_cations": 0.188, "bonds_along_the_face": 0.0, "share_with_under_four_bonds": 0.0}, "largest_force_left_ev_angstrom": 0.232, "quench_ps": 14.4, "structure_from_learned_potential": {"lattice_angstrom": [[11.336, 0.0, 0.0], [0.0, 11.336, 0.0], [0.0, 0.0, 32.628]], "sites_fractional": [["Ga", 0.9982, 0.0402, 0.4446], ["Ga", 0.2187, 0.2362, 0.4391], ["Ga", 0.9906, 0.5002, 0.4253], ["Ga", 0.2823, 0.7805, 0.4435], ["Ga", 0.4833, 0.9917, 0.439], ["Ga", 0.7756, 0.281, 0.4303], ["Ga", 0.5376, 0.5054, 0.4348], ["Ga", 0.7203, 0.7444, 0.4322], ["As", 0.1264, 0.3741, 0.3886], ["As", 0.3702, 0.1314, 0.3962], ["As", 0.1223, 0.8828, 0.401], ["As", 0.3786, 0.6238, 0.3975], ["As", 0.6325, 0.3777, 0.3866], ["As", 0.8746, 0.1271, 0.3914], ["As", 0.6141, 0.8825, 0.3901], ["As", 0.8707, 0.6407, 0.3898], ["Ga", 0.0002, 0.2501, 0.3468], ["Ga", 0.2469, 0.0002, 0.3519], ["Ga", 0.0084, 0.7606, 0.3502], ["Ga", 0.2556, 0.5038, 0.3494], ["Ga", 0.4964, 0.2481, 0.3487], ["Ga", 0.7487, 0.9997, 0.3481], ["Ga", 0.4954, 0.7465, 0.3489], ["Ga", 0.7557, 0.5069, 0.3458], ["As", 0.125, 0.125, 0.304], ["As", 0.375, 0.375, 0.304], ["As", 0.125, 0.625, 0.304], ["As", 0.375, 0.875, 0.304], ["As", 0.625, 0.125, 0.304], ["As", 0.875, 0.375, 0.304], ["As", 0.625, 0.625, 0.304], ["As", 0.875, 0.875, 0.304], ["Ga", 0.0, 0.0, 0.2606], ["Ga", 0.25, 0.25, 0.2606], ["Ga", 0.0, 0.5, 0.2606], ["Ga", 0.25, 0.75, 0.2606], ["Ga", 0.5, 0.0, 0.2606], ["Ga", 0.75, 0.25, 0.2606], ["Ga", 0.5, 0.5, 0.2606], ["Ga", 0.75, 0.75, 0.2606], ["As", 0.125, 0.375, 0.2172], ["As", 0.375, 0.125, 0.2172], ["As", 0.125, 0.875, 0.2172], ["As", 0.375, 0.625, 0.2172], ["As", 0.625, 0.375, 0.2172], ["As", 0.875, 0.125, 0.2172], ["As", 0.625, 0.875, 0.2172], ["As", 0.875, 0.625, 0.2172], ["Ga", 0.0, 0.25, 0.1737], ["Ga", 0.25, 0.0, 0.1737], ["Ga", 0.0, 0.75, 0.1737], ["Ga", 0.25, 0.5, 0.1737], ["Ga", 0.5, 0.25, 0.1737], ["Ga", 0.75, 0.0, 0.1737], ["Ga", 0.5, 0.75, 0.1737], ["Ga", 0.75, 0.5, 0.1737], ["As", 0.125, 0.125, 0.1303], ["As", 0.375, 0.375, 0.1303], ["As", 0.125, 0.625, 0.1303], ["As", 0.375, 0.875, 0.1303], ["As", 0.625, 0.125, 0.1303], ["As", 0.875, 0.375, 0.1303], ["As", 0.625, 0.625, 0.1303], ["As", 0.875, 0.875, 0.1303], ["Ga", 0.994, 0.0042, 0.0856], ["Ga", 0.2569, 0.2486, 0.0899], ["Ga", 0.9923, 0.5074, 0.0857], ["Ga", 0.2594, 0.743, 0.0857], ["Ga", 0.5068, 0.9922, 0.0868], ["Ga", 0.7573, 0.247, 0.0882], ["Ga", 0.4951, 0.5047, 0.0863], ["Ga", 0.7564, 0.7455, 0.0827], ["As", 0.1238, 0.3689, 0.0519], ["As", 0.3856, 0.1298, 0.0464], ["As", 0.1368, 0.8811, 0.0462], ["As", 0.3625, 0.6069, 0.0388], ["As", 0.637, 0.3823, 0.0475], ["As", 0.8662, 0.1248, 0.0424], ["As", 0.6262, 0.8722, 0.0391], ["As", 0.8863, 0.6317, 0.0335], ["Ga", 0.0127, 0.246, 0.0024], ["Ga", 0.2461, 0.0263, 0.0047], ["Ga", 0.0499, 0.7742, 0.9895], ["Ga", 0.1583, 0.4893, 0.9934], ["Ga", 0.5339, 0.2367, 0.0085], ["Ga", 0.7423, 0.9997, 0.9895], ["Ga", 0.5114, 0.7152, 0.0014], ["Ga", 0.7398, 0.5003, 0.995], ["O", 0.503, 0.3232, 0.9605], ["O", 0.2795, 0.7216, 0.5836], ["Sc", 0.684, 0.8454, 0.6043], ["Sc", 0.8525, 0.394, 0.5081], ["Sc", 0.4506, 0.7506, 0.5651], ["O", 0.8943, 0.0163, 0.4887], ["O", 0.8152, 0.8142, 0.7358], ["Sc", 0.163, 0.2104, 0.8576], ["O", 0.6985, 0.3668, 0.7967], ["Sc", 0.9555, 0.0099, 0.544], ["O", 0.3544, 0.5405, 0.8798], ["O", 0.469, 0.5745, 0.797], ["O", 0.3905, 0.4986, 0.6241], ["Sc", 0.6755, 0.6807, 0.5173], ["O", 0.8975, 0.6989, 0.8188], ["O", 0.764, 0.1924, 0.8787], ["O", 0.6629, 0.9119, 0.9403], ["O", 0.098, 0.8833, 0.9479], ["Sc", 0.5218, 0.6073, 0.6541], ["O", 0.4365, 0.7187, 0.6972], ["Sc", 0.502, 0.9853, 0.9324], ["O", 0.4824, 0.7649, 0.9448], ["Sc", 0.9141, 0.2166, 0.6983], ["O", 0.0503, 0.3308, 0.7135], ["Sc", 0.4822, 0.91, 0.8199], ["Sn", 0.6654, 0.7379, 0.9263], ["O", 0.8023, 0.8263, 0.6542], ["O", 0.1232, 0.0624, 0.8948], ["O", 0.1966, 0.3657, 0.8242], ["O", 0.2638, 0.2401, 0.7433], ["O", 0.0548, 0.6233, 0.5692], ["O", 0.5062, 0.2389, 0.7374], ["Sn", 0.988, 0.0253, 0.7864], ["O", 0.6332, 0.1334, 0.9734], ["O", 0.1222, 0.6379, 0.9705], ["O", 0.5397, 0.131, 0.897], ["O", 0.8158, 0.5612, 0.5188], ["Sc", 0.7682, 0.4061, 0.6402], ["O", 0.4333, 0.2584, 0.6592], ["Sc", 0.8218, 0.4747, 0.7585], ["Sn", 0.8245, 0.6861, 0.6892], ["O", 0.0041, 0.2859, 0.8739], ["O", 0.2468, 0.7056, 0.493], ["Sc", 0.9915, 0.3149, 0.5906], ["O", 0.956, 0.4019, 0.7892], ["O", 0.5505, 0.8137, 0.7658], ["Sc", 0.5819, 0.2266, 0.5085], ["O", 0.113, 0.4146, 0.6177], ["O", 0.0678, 0.1764, 0.8014], ["Sn", 0.3163, 0.4941, 0.813], ["O", 0.5553, 0.3692, 0.8853], ["O", 0.4492, 0.5067, 0.7091], ["Sn", 0.4555, 0.2218, 0.8515], ["Sn", 0.7266, 0.0576, 0.8391], ["Sc", 0.603, 0.485, 0.8293], ["O", 0.3759, 0.77, 0.8273], ["O", 0.7397, 0.8159, 0.483], ["O", 0.6618, 0.253, 0.632], ["O", 0.5896, 0.8512, 0.546], ["O", 0.1097, 0.9132, 0.8089], ["Sc", 0.4242, 0.4619, 0.5231], ["O", 0.3238, 0.1345, 0.8255], ["O", 0.6624, 0.1323, 0.5517], ["O", 0.4213, 0.9144, 0.8836], ["O", 0.6197, 0.4845, 0.625], ["O", 0.9223, 0.5646, 0.7181], ["Sc", 0.5541, 0.1193, 0.6763], ["O", 0.3353, 0.9892, 0.958], ["O", 0.8122, 0.1635, 0.7967], ["Sc", 0.7666, 0.7881, 0.7943], ["O", 0.4267, 0.0243, 0.7048], ["O", 0.1127, 0.1387, 0.4637], ["Sn", 0.1476, 0.4421, 0.5043], ["Sc", 0.0323, 0.4686, 0.6715], ["O", 0.0176, 0.3537, 0.5302], ["Sc", 0.8734, 0.3077, 0.8331], ["Sc", 0.2368, 0.9289, 0.911], ["Sn", 0.5033, 0.3552, 0.6148], ["O", 0.8403, 0.4122, 0.5806], ["O", 0.0181, 0.5312, 0.8974], ["O", 0.2593, 0.4926, 0.5468], ["Sc", 0.8004, 0.9684, 0.695], ["O", 0.7349, 0.2748, 0.4863], ["O", 0.2586, 0.7602, 0.743], ["Sn", 0.155, 0.7473, 0.541], ["O", 0.4513, 0.3667, 0.8164], ["Sc", 0.9347, 0.3665, 0.9226], ["Sn", 0.3978, 0.4018, 0.9193], ["Sn", 0.1217, 0.3338, 0.7688], ["Sn", 0.6537, 0.2598, 0.9247], ["O", 0.488, 0.3246, 0.5559], ["Sc", 0.5564, 0.6349, 0.7473], ["O", 0.5831, 0.6604, 0.8773], ["O", 0.9294, 0.2001, 0.9506], ["O", 0.0827, 0.8977, 0.5491], ["O", 0.1877, 0.6198, 0.8245], ["O", 0.7573, 0.7073, 0.5759], ["Sn", 0.4123, 0.865, 0.7282], ["O", 0.8814, 0.569, 0.6408], ["O", 0.1223, 0.1209, 0.9859], ["O", 0.3541, 0.952, 0.7781], ["O", 0.8588, 0.9479, 0.8176], ["O", 0.1744, 0.5804, 0.6691], ["O", 0.033, 0.3944, 0.9714], ["Sn", 0.01, 0.0437, 0.9435], ["O", 0.2462, 0.7523, 0.9009], ["O", 0.2705, 0.3421, 0.4799], ["Sc", 0.6955, 0.9685, 0.5136], ["O", 0.5347, 0.7476, 0.618], ["O", 0.8006, 0.9562, 0.5702], ["Sn", 0.7589, 0.1139, 0.6035], ["O", 0.8289, 0.7004, 0.9137], ["O", 0.9424, 0.0519, 0.729], ["O", 0.6336, 0.6217, 0.4571], ["O", 0.3913, 0.8831, 0.4636], ["O", 0.2492, 0.4723, 0.7526], ["O", 0.7626, 0.3886, 0.9504], ["O", 0.7992, 0.4537, 0.8637], ["O", 0.6516, 0.8977, 0.8394], ["O", 0.6815, 0.0855, 0.7205], ["Sn", 0.8823, 0.5911, 0.5767], ["O", 0.9229, 0.1577, 0.578], ["Sn", 0.6726, 0.224, 0.76], ["Sc", 0.1756, 0.5931, 0.9105], ["O", 0.8572, 0.0954, 0.6567], ["O", 0.8888, 0.39, 0.4479], ["Sc", 0.3752, 0.1253, 0.7647], ["O", 0.2668, 0.4758, 0.9496], ["O", 0.5695, 0.1217, 0.8098], ["O", 0.5741, 0.0664, 0.4792], ["O", 0.6421, 0.0066, 0.6384], ["O", 0.884, 0.9476, 0.9688], ["Sc", 0.2889, 0.6062, 0.7119], ["Sc", 0.384, 0.3443, 0.7121], ["O", 0.64, 0.6249, 0.9755], ["O", 0.9221, 0.3255, 0.6499], ["O", 0.3193, 0.2693, 0.8916], ["O", 0.7, 0.6024, 0.7845], ["Sc", 0.226, 0.5477, 0.6069], ["O", 0.0571, 0.5555, 0.4731], ["O", 0.6668, 0.611, 0.6966], ["Sn", 0.2141, 0.7797, 0.8013], ["Sn", 0.887, 0.6046, 0.8673], ["Sn", 0.4152, 0.7201, 0.8855], ["O", 0.5117, 0.6108, 0.5364], ["O", 0.5145, 0.398, 0.4775], ["O", 0.7791, 0.3251, 0.7206]]}, "structure_after_r2scan": {"lattice_angstrom": [[11.336, 0.0, 0.0], [0.0, 11.336, 0.0], [0.0, 0.0, 32.628]], "sites_fractional": [["Ga", 0.0195, 0.0478, 0.4443], ["Ga", 0.2316, 0.2453, 0.4289], ["Ga", 0.9884, 0.5067, 0.4307], ["Ga", 0.2837, 0.7731, 0.4442], ["Ga", 0.4788, 0.9883, 0.4325], ["Ga", 0.7814, 0.2759, 0.4282], ["Ga", 0.5319, 0.4947, 0.4338], ["Ga", 0.7124, 0.744, 0.4345], ["As", 0.121, 0.3859, 0.3873], ["As", 0.3738, 0.1312, 0.3908], ["As", 0.1293, 0.8838, 0.4014], ["As", 0.3772, 0.6195, 0.3974], ["As", 0.637, 0.3755, 0.3859], ["As", 0.8827, 0.1235, 0.3912], ["As", 0.6182, 0.8814, 0.3885], ["As", 0.8707, 0.6449, 0.3932], ["Ga", 0.9994, 0.2512, 0.3467], ["Ga", 0.2469, 0.9976, 0.35], ["Ga", 0.0085, 0.762, 0.3511], ["Ga", 0.2557, 0.5066, 0.3483], ["Ga", 0.5019, 0.2515, 0.3468], ["Ga", 0.7526, 0.0018, 0.3478], ["Ga", 0.4952, 0.745, 0.3491], ["Ga", 0.7586, 0.5094, 0.3467], ["As", 0.125, 0.125, 0.304], ["As", 0.375, 0.375, 0.304], ["As", 0.125, 0.625, 0.304], ["As", 0.375, 0.875, 0.304], ["As", 0.625, 0.125, 0.304], ["As", 0.875, 0.375, 0.304], ["As", 0.625, 0.625, 0.304], ["As", 0.875, 0.875, 0.304], ["Ga", 0.0, 0.0, 0.2606], ["Ga", 0.25, 0.25, 0.2606], ["Ga", 0.0, 0.5, 0.2606], ["Ga", 0.25, 0.75, 0.2606], ["Ga", 0.5, 0.0, 0.2606], ["Ga", 0.75, 0.25, 0.2606], ["Ga", 0.5, 0.5, 0.2606], ["Ga", 0.75, 0.75, 0.2606], ["As", 0.125, 0.375, 0.2172], ["As", 0.375, 0.125, 0.2172], ["As", 0.125, 0.875, 0.2172], ["As", 0.375, 0.625, 0.2172], ["As", 0.625, 0.375, 0.2172], ["As", 0.875, 0.125, 0.2172], ["As", 0.625, 0.875, 0.2172], ["As", 0.875, 0.625, 0.2172], ["Ga", 0.0, 0.25, 0.1737], ["Ga", 0.25, 0.0, 0.1737], ["Ga", 0.0, 0.75, 0.1737], ["Ga", 0.25, 0.5, 0.1737], ["Ga", 0.5, 0.25, 0.1737], ["Ga", 0.75, 0.0, 0.1737], ["Ga", 0.5, 0.75, 0.1737], ["Ga", 0.75, 0.5, 0.1737], ["As", 0.125, 0.125, 0.1303], ["As", 0.375, 0.375, 0.1303], ["As", 0.125, 0.625, 0.1303], ["As", 0.375, 0.875, 0.1303], ["As", 0.625, 0.125, 0.1303], ["As", 0.875, 0.375, 0.1303], ["As", 0.625, 0.625, 0.1303], ["As", 0.875, 0.875, 0.1303], ["Ga", 0.9972, 0.9993, 0.0869], ["Ga", 0.2561, 0.2487, 0.0898], ["Ga", 0.992, 0.5062, 0.0856], ["Ga", 0.2594, 0.742, 0.0863], ["Ga", 0.5043, 0.9915, 0.086], ["Ga", 0.7522, 0.2503, 0.0885], ["Ga", 0.4943, 0.504, 0.0861], ["Ga", 0.7515, 0.7464, 0.0816], ["As", 0.1137, 0.358, 0.0513], ["As", 0.3755, 0.1238, 0.0453], ["As", 0.1291, 0.8701, 0.0464], ["As", 0.356, 0.6004, 0.039], ["As", 0.6277, 0.375, 0.045], ["As", 0.8694, 0.1268, 0.0445], ["As", 0.6161, 0.868, 0.0353], ["As", 0.8765, 0.6222, 0.0319], ["Ga", 0.0087, 0.2355, 0.9985], ["Ga", 0.235, 0.0138, 0.0053], ["Ga", 0.034, 0.7499, 0.9931], ["Ga", 0.1524, 0.4713, 0.9931], ["Ga", 0.5207, 0.2287, 0.0065], ["Ga", 0.7417, 0.0153, 0.9981], ["Ga", 0.5017, 0.7003, 0.9982], ["Ga", 0.7278, 0.4868, 0.991], ["O", 0.4875, 0.3064, 0.9565], ["O", 0.2341, 0.6665, 0.5777], ["Sc", 0.631, 0.8119, 0.6023], ["Sc", 0.8304, 0.3782, 0.5082], ["Sc", 0.3925, 0.7199, 0.5536], ["O", 0.9266, 0.0087, 0.4869], ["O", 0.7909, 0.7759, 0.7334], ["Sc", 0.1335, 0.1804, 0.8569], ["O", 0.6706, 0.3355, 0.7961], ["Sc", 0.9207, 0.9576, 0.5417], ["O", 0.33, 0.5154, 0.8754], ["O", 0.431, 0.5458, 0.7894], ["O", 0.3589, 0.4552, 0.6181], ["Sc", 0.6427, 0.6617, 0.516], ["O", 0.8474, 0.6579, 0.8129], ["O", 0.7407, 0.1613, 0.8769], ["O", 0.6376, 0.886, 0.9149], ["O", 0.0686, 0.8593, 0.9501], ["Sc", 0.4808, 0.57, 0.6436], ["O", 0.4075, 0.6772, 0.6906], ["Sc", 0.4882, 0.9612, 0.9317], ["O", 0.4658, 0.7398, 0.9408], ["Sc", 0.8748, 0.1804, 0.6958], ["O", 0.0165, 0.2872, 0.7101], ["Sc", 0.4313, 0.9217, 0.8263], ["Sn", 0.6464, 0.7127, 0.9194], ["O", 0.7468, 0.7898, 0.6543], ["O", 0.1028, 0.0337, 0.8947], ["O", 0.1712, 0.3281, 0.8191], ["O", 0.232, 0.1971, 0.7394], ["O", 0.0156, 0.5753, 0.5701], ["O", 0.4752, 0.2047, 0.7338], ["Sn", 0.9522, 0.9905, 0.7858], ["O", 0.6214, 0.1219, 0.9724], ["O", 0.112, 0.6195, 0.9711], ["O", 0.5153, 0.1088, 0.8952], ["O", 0.7886, 0.5476, 0.5163], ["Sc", 0.7199, 0.3853, 0.654], ["O", 0.3991, 0.222, 0.6548], ["Sc", 0.7938, 0.4438, 0.7593], ["Sn", 0.791, 0.6502, 0.687], ["O", 0.983, 0.2565, 0.8718], ["O", 0.2542, 0.7188, 0.4979], ["Sc", 0.9471, 0.2781, 0.589], ["O", 0.9291, 0.3598, 0.786], ["O", 0.5442, 0.7619, 0.7502], ["Sc", 0.5698, 0.2172, 0.5044], ["O", 0.0744, 0.3687, 0.6172], ["O", 0.0437, 0.1367, 0.8001], ["Sn", 0.2825, 0.4634, 0.8081], ["O", 0.5335, 0.3437, 0.8803], ["O", 0.4154, 0.4661, 0.7027], ["Sn", 0.4334, 0.1997, 0.8489], ["Sn", 0.6989, 0.0217, 0.8397], ["Sc", 0.5645, 0.4619, 0.8241], ["O", 0.3568, 0.7552, 0.826], ["O", 0.7164, 0.8097, 0.4868], ["O", 0.6282, 0.2199, 0.6334], ["O", 0.5404, 0.8238, 0.5436], ["O", 0.0788, 0.876, 0.8008], ["Sc", 0.3931, 0.4329, 0.5171], ["O", 0.3216, 0.0843, 0.8232], ["O", 0.6317, 0.1137, 0.5504], ["O", 0.3872, 0.8956, 0.8855], ["O", 0.5904, 0.4456, 0.619], ["O", 0.8869, 0.5251, 0.7157], ["Sc", 0.5246, 0.0906, 0.6737], ["O", 0.3199, 0.9632, 0.9596], ["O", 0.7845, 0.1271, 0.7953], ["Sc", 0.7125, 0.7501, 0.7882], ["O", 0.4012, 0.9864, 0.7025], ["O", 0.1186, 0.1702, 0.4595], ["Sn", 0.1236, 0.3781, 0.5007], ["Sc", 0.9982, 0.4292, 0.6691], ["O", 0.9894, 0.3106, 0.5284], ["Sc", 0.8465, 0.272, 0.8324], ["Sc", 0.2145, 0.9011, 0.9153], ["Sn", 0.4755, 0.3149, 0.6098], ["O", 0.8097, 0.3826, 0.5746], ["O", 0.0053, 0.5094, 0.8924], ["O", 0.2257, 0.4411, 0.5444], ["Sc", 0.7665, 0.9323, 0.6945], ["O", 0.7269, 0.2581, 0.4824], ["O", 0.2386, 0.7286, 0.7374], ["Sn", 0.112, 0.6796, 0.5317], ["O", 0.4203, 0.34, 0.8122], ["Sc", 0.9193, 0.3478, 0.9203], ["Sn", 0.3778, 0.3792, 0.9156], ["Sn", 0.0915, 0.292, 0.7651], ["Sn", 0.6352, 0.2391, 0.9219], ["O", 0.4594, 0.2963, 0.5506], ["Sc", 0.5243, 0.5861, 0.7376], ["O", 0.5581, 0.6303, 0.8718], ["O", 0.9173, 0.1861, 0.9492], ["O", 0.03, 0.8265, 0.5428], ["O", 0.1659, 0.5973, 0.8152], ["O", 0.7127, 0.6736, 0.5768], ["Sn", 0.3968, 0.8235, 0.724], ["O", 0.848, 0.5374, 0.6396], ["O", 0.1085, 0.1023, 0.9836], ["O", 0.3323, 0.911, 0.7736], ["O", 0.8327, 0.9138, 0.8217], ["O", 0.1429, 0.5385, 0.6662], ["O", 0.0307, 0.3787, 0.9663], ["Sn", 0.9885, 0.0241, 0.9438], ["O", 0.2245, 0.727, 0.8991], ["O", 0.2742, 0.3492, 0.4722], ["Sc", 0.6355, 0.9471, 0.5163], ["O", 0.4809, 0.7121, 0.6101], ["O", 0.7518, 0.9239, 0.5675], ["Sn", 0.7267, 0.0811, 0.6017], ["O", 0.8085, 0.6636, 0.9102], ["O", 0.9078, 0.0151, 0.7282], ["O", 0.6218, 0.6174, 0.4545], ["O", 0.3973, 0.8756, 0.4586], ["O", 0.2174, 0.4301, 0.7472], ["O", 0.7454, 0.37, 0.9465], ["O", 0.7902, 0.4196, 0.8618], ["O", 0.6053, 0.8772, 0.8249], ["O", 0.6537, 0.0571, 0.7189], ["Sn", 0.8417, 0.5595, 0.5766], ["O", 0.8919, 0.114, 0.5778], ["Sn", 0.6416, 0.1924, 0.7599], ["Sc", 0.1558, 0.5716, 0.9128], ["O", 0.823, 0.0562, 0.6553], ["O", 0.8911, 0.387, 0.4492], ["Sc", 0.3479, 0.086, 0.7583], ["O", 0.2595, 0.4593, 0.9489], ["O", 0.5502, 0.1041, 0.8093], ["O", 0.5532, 0.0619, 0.4762], ["O", 0.6028, 0.9771, 0.6351], ["O", 0.8433, 0.946, 0.9622], ["Sc", 0.257, 0.5694, 0.708], ["Sc", 0.3485, 0.3068, 0.7074], ["O", 0.6303, 0.6127, 0.9722], ["O", 0.8725, 0.2966, 0.6491], ["O", 0.2949, 0.2478, 0.8873], ["O", 0.661, 0.563, 0.779], ["Sc", 0.1878, 0.5033, 0.6026], ["O", 0.0637, 0.5403, 0.4826], ["O", 0.6435, 0.5497, 0.6894], ["Sn", 0.2016, 0.7588, 0.7957], ["Sn", 0.8693, 0.5754, 0.8632], ["Sn", 0.3926, 0.6951, 0.8826], ["O", 0.4755, 0.5866, 0.529], ["O", 0.5088, 0.3819, 0.4751], ["O", 0.7405, 0.2977, 0.7183]]}, "definitions": "The barrier for holes is the channel's valence edge less the insulator's, and that for electrons is the insulator's conduction edge less the channel's. By our own rule, the glass's valence edge passes over one filled level for every 20 anions, which in oxides usually puts it 0.2 to 0.7 eV under the highest, and with nitrogen can put it further. Its conduction edge passes over up to as many empty levels that are spread over fewer than ten atoms.", "notes_on_the_results": {"why_null": "Most of this design's stacks have no gap, so charge can cross their interfaces and pin the line-up. The mean barriers are left null, as are those of each stack with no gap."}, "run_times": ["r²SCAN and HSE06 on the channel's crystal in our DFT code (8 atoms): 46 s on 16 vCPUs (Intel Xeon).", "melt, quench and vibrations of the glass with PET-MAD, 6 runs (108 atoms): 2,103 to 2,204 s each on 4 vCPUs (AMD EPYC).", "r²SCAN relaxation of the glass in our DFT code, 6 runs (108 atoms): 97 to 537 s each on 16 vCPUs (AMD EPYC).", "levels of the glass in our DFT code, once with HSE06 and twice with dielectric-dependent PBE0, 6 runs (108 atoms): 332 to 601 s each on 16 vCPUs (AMD EPYC, Intel Xeon).", "melt and quench of the insulator on the channel with PET-MAD, 10 runs (235 atoms): 562 to 1,365 s each on 16 vCPUs (AMD EPYC, Intel Xeon).", "r²SCAN relaxation of the stack in our DFT code, 10 runs (235 atoms): 255 to 679 s each on 16 vCPUs (AMD EPYC, Intel Xeon)."]}